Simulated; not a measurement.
{"formula": "C6H8KNO4", "space_group": "C2/c", "property": "orbital make-up of the electronic states", "method": {"name": "r²SCAN+rVV10, with Löwdin's projections of the states", "program": "our DFT code", "known_error": "In our tests on 61 crystals, our DFT code and VASP agreed within 0.05 eV on a centre and 1 point on a share nine times in ten, but another choice of orbitals often changes a share by 10 to 60% of itself, and typically moves a centre by 0.1 eV, or by 0.3 for an early metal's d and 0.7 for a metal's p."}, "notes": ["Our DFT code projects the states on free atoms' orbitals, made orthogonal by Löwdin's method, and our own script averages over energy, so counts and shares are approximate.", "A shell's centre is the mean energy of the middle 80% of its filled states, over all its element's atoms, and its marks are the means around their 10% and 90% points. Its count includes its share of the bonds, so a formally empty shell has one too.", "What a shell has below the lowest energy that is counted, as in the 2s bands of N, O and F, is left out, so its count can be short.", "Energies are from the valence-band top, and states are counted down to −12 eV, or −17 for K 3p. A shell may have gaps between its marks, so its centre is a mean and needn't be a level. Weight in a distant band can pull a mark far out, and the centre too.", "The shares of the highest filled and the lowest empty state are means over any states that are degenerate with them. Those within 0.3 eV can differ, since a flatter band nearby can outweigh that state.", "The rest of the states lies in shells that aren't named, such as most elements' outer s, or in no orbital, as between the atoms. Most metals' empty p shells aren't projected on, so their neighbours' counts and shares take in part of that weight.", "The remaining notes are on the crystal's structure and ground state.", "The gap in r²SCAN+rVV10 is typically 20 to 30% too narrow, by our tests."], "structure": {"cell": {"a": 23.589, "b": 5.223, "c": 14.166, "beta": 114.64}, "sites": [["K", "8f", 0.2304, 0.0747, 0.3882], ["C", "8f", 0.047, 0.4281, 0.9188], ["C", "8f", 0.0651, 0.1077, 0.157], ["C", "8f", 0.1133, 0.0942, 0.673], ["C", "8f", 0.1246, 0.2705, 0.5133], ["C", "8f", 0.1283, 0.2726, 0.7469], ["C", "8f", 0.1441, 0.0978, 0.6005], ["O", "8f", 0.0711, 0.3907, 0.502], ["O", "8f", 0.1492, 0.3137, 0.4537], ["O", "8f", 0.2031, 0.2368, 0.1903], ["O", "8f", 0.2212, 0.0834, 0.0622], ["N", "8f", 0.1902, 0.0752, 0.117], ["H", "8f", 0.0022, 0.369, 0.9157], ["H", "8f", 0.0253, 0.0828, 0.0818], ["H", "8f", 0.0415, 0.4832, 0.3457], ["H", "8f", 0.0481, 0.1, 0.218], ["H", "8f", 0.0786, 0.2647, 0.9348], ["H", "8f", 0.0838, 0.2986, 0.1565], ["H", "8f", 0.1065, 0.2779, 0.8008], ["H", "8f", 0.1631, 0.4168, 0.7557]], "relaxed_in": "r²SCAN+rVV10", "starting_structure": "a measured one from the Crystallography Open Database"}, "values": {"filled_shells": {"K 3p": {"electrons_per_atom": 6.0, "centre_eV": -11.67, "lower_mark_eV": -11.8, "upper_mark_eV": -11.4}, "C 2p": {"electrons_per_atom": 2.8, "centre_eV": -4.83, "lower_mark_eV": -8.8, "upper_mark_eV": -0.8}, "O 2p": {"electrons_per_atom": 4.5, "centre_eV": -3.46, "lower_mark_eV": -7.8, "upper_mark_eV": -0.7}, "N 2p": {"electrons_per_atom": 2.0, "centre_eV": -7.29, "lower_mark_eV": -8.3, "upper_mark_eV": -5.3}, "H 1s": {"electrons_per_atom": 0.7, "centre_eV": -5.12, "lower_mark_eV": -9.1, "upper_mark_eV": -2.7}}, "shares_within_0.3_eV_of_the_valence_band_top_percent": {"C 2p": 52, "O 2p": 42, "N 2p": 3, "H 1s": 2, "the rest": 2}, "shares_within_0.3_eV_of_the_conduction_band_bottom_percent": {"O 2p": 43, "N 2p": 28, "C 2p": 23, "H 1s": 1, "the rest": 4}, "shares_of_the_highest_filled_state_percent": {"C 2p": 51, "O 2p": 42, "N 2p": 3, "H 1s": 2, "the rest": 2}, "shares_of_the_lowest_empty_state_percent": {"O 2p": 43, "N 2p": 28, "C 2p": 23, "H 1s": 1, "the rest": 4}}, "ground_state": {"method": "r²SCAN+rVV10", "program": "our DFT code", "energy_above_hull_meV_per_atom": 360, "magnetic_order": "none"}, "notes_on_the_results": {"notes": ["The highest energy at which K 3p holds most of the states is −11.46 eV, and the next band begins 0.55 eV above that."]}, "run_times": {"this_property": ["Our DFT code, r²SCAN+rVV10 single point with density of states (80 atoms, 75 k-points, 605-point k-mesh for the density of states): 6.8 min on 16 vCPUs (AMD EPYC)."]}}